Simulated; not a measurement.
{"formula": "VRu", "space_group": "Pmma", "property": "Mössbauer parameters", "of": {"nucleus": "99Ru"}, "method": {"name": "r²SCAN", "program": "dft", "known_error": "In our tests its isomer shifts missed 11 measured ones by 0.06 mm/s on average, of a range of 1.9."}, "notes": ["The parameters are for atoms at rest. Velocities are for the γ ray of 89.4 keV. The coupling is eQVzz, for the excited level's tabulated quadrupole moment Q of +231 mb (Stone, IAEA, INDC(NDS)-0833, 2021). A site's number counts its element's sites in the structure's order.", "The hyperfine field rests on the calculated magnetic order, leaves out its orbital and dipolar parts, which can be as large, and isn't given as a value. In our tests on two oxides, with parallel spins, it was 0.9 and 2.9 times the measured one.", "The isomer shift is against Ru metal, from the density at the nucleus by a straight line that is fitted to the measured shifts of 11 sites. Four of those are complex ions, which we calculated in salts of our own choice. We haven't compared this nucleus's calculated couplings with measured ones.", "The gradients are those of the magnetic state, whose order, uneven filling of the orbitals or slight distortion can give a site a gradient or an asymmetry that the structure's symmetry forbids.", "The remaining notes are on the crystal's structure and ground state.", "r²SCAN can give a metal moments that are too large, or that the real one lacks, and can choose the wrong order."], "structure": {"cell": {"a": 12.892, "b": 2.906, "c": 4.302}, "sites": [["V", "2e", 0.25, 0, 0.1809], ["V", "4i", 0.0745, 0, 0.6852], ["Ru", "2f", 0.25, 0.5, 0.6779], ["Ru", "4j", 0.0933, 0.5, 0.1823]], "relaxed_in": "r²SCAN", "starting_structure": "a calculated one from the Open Quantum Materials Database"}, "values": {"sites": {"Ru1": {"isomer_shift_mm_per_s": 0.04, "quadrupole_coupling_mm_per_s": 0.23, "Vzz_1e21_V_per_m2": 3.0, "asymmetry": 0.03, "Vzz_axis": "along c", "contact_hyperfine_field_T": null}, "Ru2": {"isomer_shift_mm_per_s": 0.12, "quadrupole_coupling_mm_per_s": -0.18, "Vzz_1e21_V_per_m2": -2.38, "asymmetry": 0.48, "Vzz_axis": "at 76° to its shortest bond (to V)", "contact_hyperfine_field_T": null}}, "mean_isomer_shift_mm_per_s": 0.09}, "ground_state": {"method": "r²SCAN", "program": "dft", "energy_above_hull_meV_per_atom": 6, "magnetic_order": "antiferromagnetic"}, "notes_on_the_results": {"notes": ["At Ru1 the calculation gives a contact hyperfine field of size 1.1 T.", "At Ru2 the calculation gives a contact hyperfine field of size 3.3 T.", "By Löwdin's projections, Ru1's d orbitals hold 7.34 electrons, and dxy + dx²−y² − (dxz + dyz)/2 − dz² is +0.06, with z along the axis of Vzz; Ru2's d orbitals hold 7.36 electrons, and dxy + dx²−y² − (dxz + dyz)/2 − dz² is −0.05, with z along the axis of Vzz. These counts move charge from anions to cations, so they compare only between sites with like neighbours, and to about 0.03 electron. A positive imbalance makes Vzz more positive, but uneven p orbitals, which aren't counted, often outweigh it."]}, "run_times": {"this_property": ["r²SCAN single point with electric field gradients, 2 runs (24 atoms, spin-polarised): 69 s (288 k-points) and 2.6 min (576 k-points) on 16 vCPUs (Intel Xeon).", "r²SCAN single point (24 atoms, 288 k-points, spin-polarised): 3.2 min on 16 vCPUs (Intel Xeon).", "Together these used 1.9 vCPU-hours."]}}